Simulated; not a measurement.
{"formula": "Cd3Te2Se", "space_group": "Cc", "property": "point defect", "of": {"defect": "Se on Cd's site", "site": ["Cd", "4a", 0.0038, 0.2404, 0.5182]}, "method": {"name": "HSE06 supercell at one k-point, with the atoms held where r²SCAN+rVV10 left them after a search in PBEsol, and corrected for its size", "program": "VASP 6.6.1, with our DFT code for the band gap and the permittivities, and pydefect 0.10.1 for the correction"}, "notes": ["Only the nearest neighbours are listed, so longer bonds may be left out.", "The remaining notes are on the crystal's structure and ground state.", "Without spin–orbit coupling, a narrow gap in r²SCAN+rVV10 of a compound of Sb, Te, Hg or Tl can be too wide as well as too narrow.", "With spin–orbit coupling a gap in r²SCAN+rVV10 is usually too narrow, so it needn't be nearer the real one than the gap without."], "caution": "Some of these results are doubtful; see the notes after them.", "values": {"host_band_gap_eV": 1.47, "stable_charges": [2, 1, 0, -2], "further_charges_may_be_stable": true, "transition_levels": [{"charges": "+2/+1", "above_valence_band_eV": 0.04, "below_conduction_band_eV": 1.43}, {"charges": "+1/0", "above_valence_band_eV": 0.25, "below_conduction_band_eV": 1.22}, {"charges": "0/-2", "above_valence_band_eV": 1.38, "below_conduction_band_eV": 0.09}]}, "structure": {"cell": {"a": 7.808, "b": 13.531, "c": 7.801, "beta": 109.37}, "sites": [["Cd", "4a", 0, 0.0756, 0], ["Cd", "4a", 0.0038, 0.2404, 0.5182], ["Cd", "4a", 0.0236, 0.4164, 0.0196], ["Te", "4a", 0.3831, 0.0846, 0.1373], ["Te", "4a", 0.3844, 0.2533, 0.6368], ["Se", "4a", 0.3839, 0.42, 0.138]], "relaxed_in": "r²SCAN+rVV10", "starting_structure": "a calculated one from the Alexandria database"}, "ground_state": {"method": "r²SCAN+rVV10", "program": "our DFT code", "energy_above_hull_meV_per_atom": 7, "magnetic_order": "none"}, "notes_on_the_results": {"notes": ["Charges from +4 to −2 were calculated, in a supercell of 48 atoms whose images lie 11.9 Å apart. There, at one mean-value k-point, away from Γ, VASP relaxed 31 defect structures with PBEsol, and then, with r²SCAN+rVV10, the best at each charge that the defect held. A relaxation stops, often at its first step in the second functional, once it is predicted to gain under 4 meV more in the first or 8 meV in the second, and that gain is counted. One that runs out of steps may have up to 50 meV left. The size correction (after Kumagai and Oba) uses a static permittivity of 10.4. Of three sites it is on the one that is lowest at a charge of +4, by 0.01 and 0.30 eV in PBEsol. Its other charges were started only there, and on another site its levels may differ.", "VASP then ran HSE06 on five of the defect's structures and on the perfect cell, with the atoms held. Those are the states that were stable in r²SCAN or might become so, and the hybrid hasn't tested any other charge. The valence-band top is the perfect cell's highest level, moved by r²SCAN's step from its k-point to the true top, and the gap of 1.5 eV is HSE06's by our DFT code. These values leave out spin–orbit coupling, which narrows the ground state's gap by 0.21 eV.", "As the Fermi level rises through the gap, the defect's charge goes from +2 to +1, then 0, then −2. (+2/+1) lies 0.04 eV above the valence-band top and 1.43 eV below the conduction-band bottom. (+1/0) lies 0.25 eV above the valence-band top and 1.22 eV below the conduction-band bottom. (0/−2) lies 1.38 eV above the valence-band top and 0.09 eV below the conduction-band bottom. It takes more than one electron at once, but there the charge −1 lies 0.09 eV higher, so near that a negative U isn't shown.", "Counting from the valence-band top, the study from r²SCAN+rVV10's energies, in the same gap, has (+2/+1) at 0.03 eV; (+1/0) at 0.25 eV; (0/−2) at 1.25 eV.", "At a charge of +2, it has 1 Se at 2.70 Å and 3 Te at 2.76 to 2.79 Å, where Cd had 1 Se at 2.65 Å and 3 Te at 2.81 Å. At a charge of +1, with one unpaired electron and 62% of the atoms' spin on two Se, it has 3 Te at 2.72 to 2.78 Å and 1 Se at 3.18 Å, where Cd had 1 Se at 2.65 Å and 3 Te at 2.81 Å, and lies 0.6 Å off the site. At a charge of 0, it has 3 Te at 2.73 to 2.77 Å, where Cd had 1 Se at 2.65 Å and 3 Te at 2.81 Å (of which 1 Se is now 3.52 Å away), and lies 1.1 Å off the site. At a charge of −2, it has 1 Se at 2.48 Å and 2 Cd at 2.65 to 2.79 Å, where Cd had 1 Se at 2.65 Å and 3 Te at 2.81 Å (of which 3 Te are now 3.23 to 3.88 Å away), and lies 1.9 Å off the site, and one Se atom has moved 1.4 Å away from the defect's site.", "That near the valence-band top, and at so high a charge, (+2/+1) may not lie in the gap at all, given the error of the correction for the cell's size. That near the conduction-band bottom, and at so high a charge, (0/−2) may not lie in the gap at all, given the error of the correction for the cell's size.", "The charge +1 is stable by only 0.10 eV, which is within this method's error, so it may not be stable at all."], "on_the_method": {"known_error": "This sort of defect wasn't checked systematically, but donors' levels deeper than 0.1 eV were 0.3 eV from measured ones on average, and anion vacancies' 0.5 eV."}}, "run_times": {"this_property": ["Our DFT code, r²SCAN single point, 2 runs (12 atoms): 49 s (3×3×3 k-mesh) and 52 s (108 k-points) on 4 vCPUs.", "Our DFT code, r²SCAN single point with band energies, 2 runs (12 atoms, 3×3×3 k-mesh): 15 s (bands at 5 k-points) and 65 s (bands at 80 k-points) on 4 vCPUs.", "Our DFT code, HSE06 single point (12 atoms, 36 k-points): 3.1 min on 16 vCPUs (AMD EPYC).", "Our DFT code, r²SCAN single point with band energies (12 atoms, 60 k-points, bands at 4 k-points): 60 s on 4 vCPUs (Intel Xeon Platinum 8259CL).", "Our DFT code, r²SCAN DFPT Γ-point phonons, permittivity and Born charges with their ground state (12 atoms, 4×4×4 k-mesh, 6×6×6 k-mesh for the density and further k-points of its own for the field's response): 17 s on one H100 GPU.", "pydefect, finite-size charge corrections, 33 runs: 2 to 3 s each on 4 vCPUs, summing to 70 s.", "Its runs, timed or not, include those on the perfect crystal, and the semilocal search for the defect's structures."]}}